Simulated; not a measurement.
{"formula": "GaAlSb2", "space_group": "R3m", "property": "quasiparticle band gap", "method": {"name": "G₀W₀ from r²SCAN, without phonons or spin–orbit coupling, but for the values that name the coupling", "program": "dft", "known_error": "In our tests on 16 semiconductors with heavy atoms, none an oxide, G₀W₀ from r²SCAN missed the measured band gap by 0.2 eV on average without spin–orbit coupling, and by 0.13 with it."}, "notes": ["For the gap with spin–orbit coupling, each band edge is moved as the coupling moves it in r²SCAN.", "The DFT code gives the quasiparticle levels, and our own scripts extrapolate them in plane waves and k-points and interpolate them onto a denser mesh of k-points."], "structure": {"cell": {"a": 4.338, "c": 21.234}, "sites": [["Ga", "3a", 0, 0, 0], ["Al", "3a", 0, 0, 0.4997], ["Sb", "3a", 0, 0, 0.1246], ["Sb", "3a", 0, 0, 0.6253]], "relaxed_in": "r²SCAN+rVV10", "starting_structure": "a calculated one from the Materials Project"}, "values": {"band_gap_eV": 1.19, "gap_type": "direct", "valence_top_at": "Γ", "conduction_bottom_at": "Γ", "least_direct_gap_eV": 1.19, "numerical_error_eV": 0.08, "quasiparticle_weight_at_valence_top": 0.77, "quasiparticle_weight_at_conduction_bottom": 0.77, "gap_between_the_same_states_in_r²SCAN_eV": 0.71, "gap_between_the_same_states_with_bare_exchange_eV": 5.4, "band_gap_with_spin_orbit_eV": 0.98, "least_direct_gap_with_spin_orbit_eV": 0.98}, "ground_state": {"method": "r²SCAN+rVV10", "program": "dft", "energy_above_hull_meV_per_atom": 3, "band_gap_eV": 0.7, "band_gap_with_spin_orbit_eV": 0.49, "magnetic_order": "none"}, "notes_on_the_results": {"notes": ["G₀W₀ starts from r²SCAN without rVV10, whose gap on this structure is 0.71 eV.", "On 108 k-points, with the screening and the empty bands cut off at 100 eV, G₀W₀'s gap is an unconverged 1.18 eV. Extrapolating the mesh, from 49 and 108 points, changes that by +0.07 eV. Extrapolating the basis, by runs with harder PAW files and cutoffs of up to 400 eV on a coarser mesh, and by a remainder that is fitted to higher cutoffs in small cells, changes it by −0.06 eV. The numerical error is about ±0.08 eV, mostly from the k-mesh."]}, "run_times": {"this_property": ["G₀W₀@r²SCAN quasiparticle energies with their ground state, 5 runs (4 atoms): from 6 s (4 k-points, 285 bands, 100 eV screening cutoff) to 41 s (108 k-points, 285 bands, 100 eV screening cutoff) on 4 vCPUs (AMD EPYC), summing to 1.7 min.", "G₀W₀@r²SCAN quasiparticle energies with their ground state (4 atoms, 4 k-points, 2,132 bands, 400 eV screening cutoff): 25 s on 16 vCPUs (AMD EPYC).", "r²SCAN+rVV10 single point with band energies, 2 runs (4 atoms, 196 k-points): 7 s (bands at 21 k-points) and 7 s (bands at 1 k-point) on 4 vCPUs.", "r²SCAN single point, 2 runs (4 atoms): 5 s (108 k-points) and 8 s (392 k-points) on 4 vCPUs (AMD EPYC).", "r²SCAN single point with band energies, 4 runs (4 atoms, 196 k-points): from 6 s (bands at 1 k-point) to 12 s (bands at 98 k-points) on 4 vCPUs, summing to 32 s.", "r²SCAN+SOC single point with band energies (4 atoms, 108 k-points, with a search for the band edges over many further k-points): 13 s on 4 vCPUs (Intel Xeon 6975P-C).", "Together these used 18 vCPU-minutes."]}}